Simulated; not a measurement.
{"formula": "WSe2", "space_group": "P6_3/mmc", "property": "electronic permittivity and Born charges", "method": {"name": "HSE06 perturbation theory, with the ions held, on the structure from r²SCAN+rVV10", "program": "dft", "known_error": "In our tests of HSE06 on 19 crystals without moments, the electronic permittivity was typically 2% from the measured one, and at worst 35% too low."}, "notes": ["The indices and the reflectance, at normal incidence, hold well below the gap and above the vibrations, and the polarisability is by Clausius and Mossotti's relation. A single permittivity is a mean over directions, and the single index and the reflectance follow from the mean electronic permittivity. The principal indices are listed lowest first, and the birefringence is their spread.", "Tensors have x along a and y in the plane of a and b, and a Born tensor is that of the atom at its site's listed position, with a row for each direction of the field.", "The structure's stability wasn't tested in HSE06.", "The values leave out spin–orbit coupling.", "The remaining notes are on the crystal's structure and ground state.", "The gap in r²SCAN+rVV10 is typically 20 to 30% too narrow, by our tests."], "caution": "Some of these results are doubtful; see the notes after them.", "structure": {"cell": {"a": 3.3, "c": 13.15}, "sites": [["W", "2c", "1/3", "2/3", 0.25], ["Se", "4f", "1/3", "2/3", 0.6233]], "relaxed_in": "r²SCAN+rVV10", "starting_structure": "a measured one from the Crystallography Open Database"}, "values": {"electronic_permittivity": 11.4, "refractive_index": 3.37, "principal_refractive_indices": [2.468, 3.742, 3.742], "birefringence": 1.275, "reflectance_below_the_gap": 0.294, "electronic_polarisability_Å3_per_formula_unit": 11.5, "electronic_permittivity_tensor": [[14.0, 0, 0], [0, 14.0, 0], [0, 0, 6.09]], "born_charges_e": [{"site": "W", "mean": -1.05, "tensor": [[-1.25, 0, 0], [0, -1.25, 0], [0, 0, -0.64]]}, {"site": "Se", "mean": 0.52, "tensor": [[0.62, 0, 0], [0, 0.62, 0], [0, 0, 0.32]]}]}, "measured": ["The measured refractive index is about 3.99, for light of 1,550 nm polarised in the basal plane, by spectroscopic ellipsometry, on an exfoliated multilayer flake (Munkhbat et al., ACS Photonics, 2022).", "The measured birefringence is about 1.34, optically negative, for light of 1,550 nm, by spectroscopic ellipsometry, on an exfoliated multilayer flake (Munkhbat et al., ACS Photonics, 2022).", "An index that is measured with visible or near-infrared light lies above its long-wavelength limit, and the more so the nearer the light is to the gap.", "Measured: refractive index 4.5.", "Measured: refractive index 4.5 (at 589 nm, only one index listed).", "Measured: size of the birefringence 1.34 (layered, uniaxial, at 1550 nm, optically negative, spectroscopic ellipsometry)."], "ground_state": {"method": "r²SCAN+rVV10", "program": "dft", "energy_above_hull_meV_per_atom": 0, "magnetic_order": "none"}, "notes_on_the_results": {"notes": ["Where the gap without exact exchange is narrow or closed, as it is here, HSE06's electronic permittivity can be far off."]}, "run_times": {"this_property": ["HSE06 single point (6 atoms, 54 k-points): 23 s on 16 vCPUs (AMD EPYC).", "HSE06 DFPT permittivity and Born charges with their ground state (6 atoms, 54 k-points, 1,344-point k-mesh for the field's response in a reduced basis, 50-point k-mesh for the exact exchange in that response): 12 min on 32 vCPUs (AMD EPYC).", "Together these used 6.7 vCPU-hours."]}}